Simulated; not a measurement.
{"defect": "a vacancy of O", "passivant": "2 H", "place": "2.7 Å into the amorphous HfO₂ from interface 1, the upper (001) face of Si under HfO₂", "stack": "HfO₂ on Si(001)", "series": ["the passivants of one O vacancy (at O226, a vacancy of O) in a stack of HfO₂ on Si(001), by the passivant", "2 H at the O vacancy of amorphous HfO₂ in a stack of HfO₂ on Si(001), by its depth at interface 1, the upper (001) face of Si under HfO₂"], "model": "The clean cell has 237 atoms and is 10.9 × 10.9 Å in the plane. It repeats 17 Å of Si and 14 Å of amorphous HfO₂, with no vacuum. The cell is a periodic stack of 17 Å of Si(001), at its own r²SCAN lattice in the plane, and 14 Å of amorphous HfO₂, of about 10.0 g/cm³. The channel's two faces have 24 Si–O and 4 Si–H bonds, and 2 Si–Si between their own atoms. The film has just enough oxygen to close every shell. The learned potentials NEP89 and PET-MAD melted the film and cooled it over about 160 ps, with restraints that kept the faces' chosen bonds, the layers and a small dipole, and kept it from crystallising. It was chosen from several such quenches for a clean gap and a weak field in the channel, in r²SCAN. r²SCAN made and undid 24 defects in it, to let it settle, and relaxed its atoms and its period. A real interface has many local structures, and this is only one model.", "method": "Plane-wave PAW DFT in our DFT code, with waves that fade out about a cutoff of 510 eV and end at 561, the one k-point (¼, ¼, ¼) and 0.01 eV of Gaussian smearing. The meta-GGA r²SCAN and the screened hybrid HSE06 each relaxed all the atoms, at a fixed lattice. The learned potential PET-MAD, which knows no charge, relaxed 36 starts of the bare defect and 58 with the passivant, and proposed their forms. Rough neutral single points, and then the relaxed states' orbitals, suggested which charges could be stable with the Fermi level between about -1.6 and 2.7 eV on HSE06's scale below. No charge past ±4 was tried, nor past ±2 in a cell that differs from the clean one only by an O atom or an added H. r²SCAN relaxed the likeliest forms, and any that were built by rule, with the charge +2, +1 or 0 when bare and +4, +3, +2, +1 or 0 with the passivant. In each charge that the bare defect or the passivated one held, it also relaxed any new form among the lowest two that another learned potential found from those forms and 32 or more distortions. For the bare and the passivated defect that search had two rounds, whose starts and forms are counted together, repeats included. The second had more and other distortions, and handed up to twice as many forms to r²SCAN. In the end each charge's Gaussian was moved across the layers from the defect's centre, by its fitted dipole over that charge and by 4 Å at most. The dipole was fitted again there, and that correction is the one used unless it gave a lower energy. The forms were then ranked again. HSE06 relaxed the lowest of them, and further starts. Each charge's lowest state was then solved again with a free spin and a search for lower electronic states. A charge counts only if it stays at the defect, and its periodic images are removed by this study's own solution of Komsa and Pasquarello's model for layered dielectrics. The single points are only of the charges that HSE06 holds. So small a cell can't show a shallow level. A layer's band edges are calculated apart, in the same functional on a k-mesh, and lined up by the potential at its inner atoms. They are the bulk material's, and lack a thin layer's confinement, though a monolayer's are those of the lone sheet. A crystal's have r²SCAN's shift from spin–orbit coupling, which nothing else has, and a glass's lie in the tails of its bands. No energy has vibrations or temperature.", "known_errors": "Against 10 measured activation energies of H₂'s reaction with dangling bonds and of the H's loss, with zero-point terms, HSE06 was 0.35 eV off on average (16% of their size). That missed our marks, but beat predicting no change between like cases. The others' mean misses were: HISS 0.36 eV (17%), r²SCAN 0.39 eV (18%). At the Si and Ge of a channel, its barriers counted from H₂ in the gas were on average 0.33 eV too low (21%), and its energies to free an H atom 0.48 eV too high (18%). Some of the measured barriers count from H₂ dissolved in the oxide, which could move that first error by 0.1 eV (6%) either way. Those are all in Si, SiGe, SiC or SiO₂, and no other material's, passivant's or step's energy was checked. r²SCAN's anharmonic X–H stretches were on average 2.6% from 12 measured ones, some of them on free surfaces. That failed our check, as it did no better between like cases than predicting no change. Against 10 measured levels of dangling bonds at Si and SiC under SiO₂, HSE06 was 0.58 eV off on average (28% of the gap). That failed our check, as it did no better between like cases than predicting no change. On Si its +1/0 levels were on average 0.31 eV too low (28%), and its 0/−1 levels 0.13 eV too high (12%). On SiC those of a C adatom over a second-layer C, which may not be the measured centre, were 2.01 eV too high (62%). Against 46 measured levels of main-group defects in bulk crystals, placed in the middle of such stacks' channels, HSE06 gave a value for 43, and was 0.13 eV off on average (7% of the gap). That missed our marks, but beat predicting no change between like cases. Against 24 measured levels of transition metals placed likewise, HSE06 was 0.18 eV off on average (13% of the gap). That passed our check. Against 9 measured levels in insulators, which are less surely assigned, HSE06 gave a value for 7, and was 0.54 eV off on average (8% of the insulator's calculated gap), mostly too low. That missed our marks, but beat predicting no change between like cases. Against 36 measured valence offsets at insulators, HSE06 was 0.73 eV off on average (36% of their size), mostly too low. That missed our marks, but beat predicting no change between like cases. HSE06's isotropic hyperfine couplings were a median of 22% from 9 measured ones. That missed our marks, but beat predicting no change between like cases. This stack's HSE06 barrier for holes from Si into amorphous HfO₂, as a mean over its interfaces, is 0.20 eV (8%) under the median of 6 laboratories' measurements, which span 0.6 eV. This stack's HSE06 barrier for electrons from the valence edge of Si into amorphous HfO₂, as a mean over its interfaces, is 0.07 eV (2%) under one laboratory's measurement. A 4×4 k-mesh moved r²SCAN's formation energies of seven defects by up to 0.03 eV (about 1%) in a stack on Si that is 12 Å wide, and a Si vacancy's by 0.18 eV (about 5%) in one of 11 Å. The search for forms had one round unless the method says two, and it can miss a lower one, above all in a glass. After one round, a harder search put some charge over 0.1 eV lower in r²SCAN in 18 of 70 random defects, by 0.55 eV on average (19% of those formation energies) and up to 1.3. After two, a third round did so in 8 of 50 others, by 0.47 eV on average (23% of those formation energies) and up to 1.0. A state with fewer than two unpaired electrons had our DFT code's light search for lower electronic states, and its standard one lowered none of 180 such states. In 139 defects, VASP's r²SCAN levels on the same structures differed by 0.02 eV on average (0.8% of the first layer's HSE06 gap). In 73 cases drawn at random, a wider search from another seed found a passivated form over 0.1 eV lower in r²SCAN for 21, by up to 3.44 eV (74% of its binding energy). In 69 cases, VASP's r²SCAN binding energy on the same structures differed by 0.03 eV on average (0.5%).", "notes": ["In HSE06's charge +4 the passivant has left the vacancy's neighbours, and bonds only to O112 and O193. The stack's own O177 lies within 1.2 Å of the vacant site, so that charge's energies and levels aren't those of an open vacancy.", "The lone interstitial: In HSE06's charge +1 it brings the new bonds O131–Hf215 and O233–H238.", "At a level outside the gap of Si, one of the two charges would in time give its carrier to those bands. It stays at the defect here, since this thin cell's gap is wider or its own atoms hold it.", "Bare: In r²SCAN charge +2 lies 1.36 eV lower, by its relaxation alone, once the defect has moved to a site nearby, which isn't counted here.", "Bare: No vacancy was annealed. An ionic glass can close up around an ionised one, so charge +2 may reach lower forms, which would raise its levels. In two bulk cells of amorphous IGZO, anneals gained 0.5 to 0.9 eV, though much of that may have been the glass's own ageing.", "Bare: The defect may have further levels in its own layer's wider gap, since a charge whose orbital lies in the bands of Si can't be kept on it here.", "With the passivant: In HSE06 the far atoms' potential fits the model of charge +4 poorly, so its correction is less sure.", "With the passivant: The defect may have further levels in its own layer's wider gap, since a charge whose orbital lies in the bands of Si can't be kept on it here.", "Bare: In HSE06's charge +2 the atoms that have moved or rebonded reach nearly or right across the cell, so that form may need its own periodic images. "], "conventions": "Edges, levels and orbitals count from each functional's own valence edge of Si, where that layer comes nearest to the bare defect, though a lone interstitial inside that layer counts from the edge at its own place. A built-in field makes that edge vary with depth, which moves any energy that changes the charge. A binding energy is what it takes to remove the passivant, and a reaction energy is negative where passivation gives energy off. An energy at an edge or at mid-gap has the Fermi level there in Si, and each defect in its lowest held charge. Atoms keep their numbers in the clean stack, added ones follow those, and z runs across the layers. Each near atom is at its periodic image nearest the defect, so a bond may cross the cell's edge. An IAO charge is an atom's charge in our DFT code's intrinsic atomic orbitals.", "band_edges_eV": {"HSE06": {"Si": {"valence": 0.0, "conduction": 1.13}, "amorphous HfO₂": {"valence": -2.26, "conduction": 3.29}}, "HISS": {"Si": {"valence": 0.0, "conduction": 1.41}, "amorphous HfO₂": {"valence": -2.59, "conduction": 3.77}}, "TASK": {"Si": {"valence": 0.0, "conduction": 1.0}, "amorphous HfO₂": {"valence": -1.99, "conduction": 3.33}}, "r²SCAN": {"Si": {"valence": 0.0, "conduction": 0.76}, "amorphous HfO₂": {"valence": -1.75, "conduction": 2.69}}, "G₀W₀ from HSE06, in the bulk crystal, on HSE06's scale, with no like correction to the defect's levels": {"known_error": "G₀W₀'s edges aren't shown to be better than the hybrids'. It has no vertex terms or vibrations, its gap of Si is 1.41 eV, or 26% over the 1.12 measured at room temperature, and a start from r²SCAN made seven crystals' gaps 6 to 15% narrower.", "Si": {"valence": -0.55, "conduction": 0.86}}}, "binding_energy_eV": {"against 2 free H atoms": {"with both in charge +2": {"HSE06": 4.99, "HISS": 5.12, "r²SCAN": 5.1}, "with both in charge +1": {"HSE06": 4.37, "HISS": 4.42, "r²SCAN": 4.64}, "with both in charge 0": {"HSE06": 5.94, "HISS": 6.09, "r²SCAN": 6.19}, "at the valence edge": {"HSE06": 4.99, "r²SCAN": 5.1}, "at mid-gap": {"HSE06": 4.99, "HISS": 5.12, "r²SCAN": 5.1}, "at the conduction edge": {"HSE06": 5.4, "HISS": 5.65, "r²SCAN": 5.44}}, "against 2 separate atoms of interstitial H, as found at one place 6.9 Å into the amorphous HfO₂": {"at the valence edge, where HSE06 gives that the charge +1": {"r²SCAN": -0.42}, "at mid-gap, where HSE06 gives that the charge +1": {"r²SCAN": 0.34}}}, "reaction_energy_at_mid-gap_eV": {"exchanging atoms with H₂ molecules": {"HSE06": -0.46, "HISS": -0.6}}, "effect on the gap of Si": {"bare, it has the charge +2 across the gap, as a fixed charge or an ionised donor; with the passivant, it has a deep level in the gap": ["HSE06", "TASK", "r²SCAN"], "bare, it has the charge +2 across the gap, as a fixed charge or an ionised donor; with the passivant, it has a deep level in the gap, but in charge +4 the passivant has left the vacancy": ["HISS"]}, "lowest_held_charges_as_the_Fermi_level_rises_through_that_gap": {"bare": {"HSE06": ["+2"], "HISS": ["+2"], "TASK": ["+2"], "r²SCAN": ["+2"]}, "passivated": {"HSE06": ["+2", "0"], "HISS": ["+4", "+2", "0"], "TASK": ["+2", "0"], "r²SCAN": ["+2", "0"]}}, "charge_transition_levels_eV": {"bare": {"+2/0": {"HSE06": 1.39, "HISS": 1.62, "TASK": 1.36, "r²SCAN": 1.13}, "+1/0, which are never the lowest together in HSE06": {"HSE06": 1.26, "HISS": 1.52, "TASK": 1.25, "r²SCAN": 1.03}}, "passivated": {"+1/0, which are never the lowest together in HSE06": {"HSE06": -0.3, "HISS": -0.15, "TASK": -0.69, "r²SCAN": -0.52}}}, "agreement_of_the_functionals": {"spread_of_the_binding_energy_at_mid-gap": "0.13 eV, or 3% of HSE06's binding energy", "all_give_the_reaction_with_the_elements_one_sign": true}, "bare_at_mid-gap_in_HSE06": [{"charge": "+2", "net_spin_moment_mu_B": 0, "atoms": [{"atom": "Hf224", "bonds_angstrom": {"O164": 1.988, "O150": 2.048, "O132": 2.048, "O192": 2.073, "O210": 2.152, "O112": 2.521}, "iao_charge": 1.55}, {"atom": "Hf166", "bonds_angstrom": {"O177": 1.974, "O139": 2.098, "O219": 2.122, "O132": 2.139, "O178": 2.231, "O229": 2.242, "O173": 2.272}, "iao_charge": 1.55, "iao_charge_in_the_clean_stack": 1.59}, {"atom": "Hf138", "bonds_angstrom": {"O177": 1.965, "O144": 2.059, "O214": 2.126, "O200": 2.143, "O189": 2.163, "O109": 2.376, "O105": 2.654}, "iao_charge": 1.57, "iao_charge_in_the_clean_stack": 1.54}, {"atom": "O114", "bonds_angstrom": {"Si103": 1.632, "Hf163": 2.078}, "bond_angles_degrees": [164.1], "iao_charge": -0.86, "iao_charge_in_the_clean_stack": -0.88}, {"atom": "Hf154", "bonds_angstrom": {"O115": 1.961, "O173": 2.017, "O191": 2.038, "O192": 2.109, "O112": 2.171, "O132": 2.272}, "iao_charge": 1.55, "iao_charge_in_the_clean_stack": 1.58}, {"atom": "O128", "bonds_angstrom": {"Hf220": 1.94, "Hf136": 1.955}, "bond_angles_degrees": [134.7], "iao_charge": -0.72, "iao_charge_in_the_clean_stack": -0.74}, {"atom": "Hf215", "bonds_angstrom": {"O233": 1.974, "O221": 2.0, "O151": 2.02, "O161": 2.073, "O158": 2.315}}, {"atom": "Hf130", "bonds_angstrom": {"O218": 2.011, "O203": 2.042, "O149": 2.046, "O232": 2.099, "O208": 2.104, "O172": 2.15}, "iao_charge": 1.49, "iao_charge_in_the_clean_stack": 1.51}], "distances_across_the_defect_angstrom": {"Hf166–Hf138": 3.79, "Hf224–Hf166": 3.85, "Hf224–Hf138": 4.72}, "new_bonds_angstrom": {"Hf166–O173": 2.27, "O210–Hf224": 2.15}, "broken_bonds_angstrom": {"O114–Hf154": 2.99, "O128–Hf215": 2.99, "Hf130–O210": 3.21, "Hf142–O173": 3.06, "Hf148–O162": 2.95, "Hf163–O177": 4.1}, "largest_move_of_a_host_atom_angstrom": {"within 5 Å": 1.57, "beyond": 0.42}}], "passivated_in_HSE06": [{"charge": "+4", "net_spin_moment_mu_B": 0, "atoms": [{"atom": "H238", "bonds_angstrom": {"O112": 0.97}, "iao_charge": 0.4}, {"atom": "H239", "bonds_angstrom": {"O193": 0.97}, "iao_charge": 0.39}, {"atom": "Hf224", "bonds_angstrom": {"O164": 1.983, "O132": 2.014, "O150": 2.035, "O192": 2.069, "O210": 2.108, "O193": 2.381}, "iao_charge": 1.5}, {"atom": "Hf166", "bonds_angstrom": {"O177": 1.962, "O139": 2.075, "O219": 2.093, "O132": 2.132, "O173": 2.243, "O178": 2.284, "O229": 2.289}, "iao_charge": 1.54, "iao_charge_in_the_clean_stack": 1.59}, {"atom": "Hf138", "bonds_angstrom": {"O177": 1.939, "O144": 2.076, "O189": 2.141, "O214": 2.17, "O200": 2.196, "O109": 2.325, "O105": 2.587}, "iao_charge": 1.57, "iao_charge_in_the_clean_stack": 1.54}, {"atom": "O112", "bonds_angstrom": {"H238": 0.97, "Si101": 1.786, "Hf154": 2.317}, "bond_angles_degrees": [105.0, 113.7, 126.4], "iao_charge": -0.77, "iao_charge_in_the_clean_stack": -0.88}, {"atom": "O114", "bonds_angstrom": {"Si103": 1.642, "Hf163": 2.07}, "bond_angles_degrees": [161.0], "iao_charge": -0.85, "iao_charge_in_the_clean_stack": -0.88}, {"atom": "Hf154", "bonds_angstrom": {"O115": 1.954, "O191": 2.013, "O173": 2.016, "O192": 2.144, "O132": 2.254, "O112": 2.317}, "iao_charge": 1.57, "iao_charge_in_the_clean_stack": 1.58}], "distances_across_the_defect_angstrom": {"Hf166–Hf138": 3.75, "Hf224–Hf166": 3.93, "Hf224–Hf138": 4.82}, "new_bonds_angstrom": {"O112–H238": 0.97, "O162–Hf205": 2.5, "Hf166–O173": 2.24, "Hf179–O181": 2.53, "O193–Hf224": 2.38, "O193–H239": 0.97, "O210–Hf224": 2.11}, "broken_bonds_angstrom": {"O112–Hf224": 3.22, "O114–Hf154": 2.92, "O128–Hf215": 3.0, "Hf130–O210": 2.88, "Hf142–O173": 3.21, "Hf148–O162": 3.42, "Hf163–O177": 3.95}, "largest_move_of_a_host_atom_angstrom": {"beyond": 0.33}, "included_correction_for_periodic_images_eV": 0.49}, {"charge": "+2", "net_spin_moment_mu_B": 0, "atoms": [{"atom": "H238", "bonds_angstrom": {"O177": 0.964}, "iao_charge": 0.38}, {"atom": "H239", "bonds_angstrom": {"Hf166": 2.18, "Hf224": 2.222, "Hf138": 2.355}, "bond_angles_degrees": [102.3, 115.0, 140.2], "iao_charge": -0.36}, {"atom": "Hf224", "bonds_angstrom": {"O164": 2.015, "O192": 2.021, "O132": 2.039, "O150": 2.046, "O112": 2.146, "H239": 2.222}, "iao_charge": 1.49}, {"atom": "Hf166", "bonds_angstrom": {"O139": 2.037, "O219": 2.044, "O178": 2.061, "O132": 2.071, "O229": 2.123, "H239": 2.18}, "iao_charge": 1.51, "iao_charge_in_the_clean_stack": 1.59}, {"atom": "Hf138", "bonds_angstrom": {"O144": 1.973, "O200": 2.025, "O177": 2.142, "O214": 2.172, "O189": 2.221, "H239": 2.355, "O109": 2.433}, "iao_charge": 1.52, "iao_charge_in_the_clean_stack": 1.54}, {"atom": "O177", "bonds_angstrom": {"H238": 0.964, "Hf138": 2.142, "Hf163": 2.271}, "bond_angles_degrees": [106.3, 121.0, 125.0], "iao_charge": -0.78, "iao_charge_in_the_clean_stack": -0.79}], "distances_across_the_defect_angstrom": {"Hf224–Hf166": 3.43, "Hf166–Hf138": 3.83, "Hf224–Hf138": 4.3}, "new_bonds_angstrom": {"Hf138–H239": 2.35, "Hf166–H239": 2.18, "O177–H238": 0.96, "Hf224–H239": 2.22}, "broken_bonds_angstrom": {"Hf166–O177": 2.96}, "largest_move_of_a_host_atom_angstrom": {"within 5 Å": 0.5, "beyond": 0.14}, "included_correction_for_periodic_images_eV": 0.12, "near_atoms_angstrom": {"H239": [0.65, 0.1, 0.54], "Hf224": [-0.24, -1.91, 0.19], "O109": [-1.32, 1.48, -1.1], "Hf138": [-0.01, 2.35, 0.76], "O189": [-1.68, 1.1], "O112": [1.13, -1.74, -1.45], "O164": [-2.19, 0.03], "O150": [2.1], "O132": [1.54, -2.16, 1.17], "Hf141": [-2.84, 0.55, -0.06], "Hf166": [2.57, -0.39, 1.43], "H238": [2.41, 1.8, -0.55], "O177": [2.06, 2.26, 0.22], "Si101": [1.68, -0.8, -2.73], "Hf148": [-0.66, -0.02, 3.3], "O200": [0.28, 1.96, 2.72], "Si98": [-0.91, -2.57], "O229": [1.37, -0.5, 3.18], "O192": [0.01, -3.91, 0.08], "Si90": [0.1, 0.49, -3.94], "O144": [-1.42, 3.71], "H111": [-3.62], "O139": [4.26, 0.04, 0.38], "O108": [-4.11, -0.38, -1.51], "O219": [3.43, 1.01, 2.65], "O214": [0.95, 4.14, 1.52], "O178": [3.68, -1.81], "Hf163": [2.99, 4.2, 0.94]}}, {"charge": "+1", "net_spin_moment_mu_B": 1, "atoms": [{"atom": "H238", "bonds_angstrom": {"O107": 0.975}, "iao_charge": 0.36}, {"atom": "H239", "bonds_angstrom": {"Hf166": 2.118, "Hf138": 2.256, "Hf224": 2.257}, "bond_angles_degrees": [100.6, 105.8, 152.9], "iao_charge": -0.33}, {"atom": "Hf224", "bonds_angstrom": {"O192": 2.007, "O164": 2.015, "O132": 2.026, "O150": 2.046, "O112": 2.137, "H239": 2.257}, "iao_charge": 1.49}, {"atom": "Hf166", "bonds_angstrom": {"O139": 2.049, "O219": 2.063, "H239": 2.118, "O177": 2.162, "O132": 2.166, "O229": 2.201, "O107": 2.526, "O178": 2.578}, "iao_charge": 1.52, "iao_charge_in_the_clean_stack": 1.59}, {"atom": "Hf138", "bonds_angstrom": {"O144": 2.009, "O177": 2.037, "O200": 2.043, "O214": 2.19, "H239": 2.256, "O189": 2.261, "O109": 2.469}, "iao_charge": 1.49, "iao_charge_in_the_clean_stack": 1.54}, {"atom": "Si102", "bonds_angstrom": {"H113": 1.491, "Si93": 2.309, "Si94": 2.314}, "bond_angles_degrees": [110.8, 112.4, 114.4], "iao_charge": 0.06, "iao_charge_in_the_clean_stack": 0.67}, {"atom": "O107", "bonds_angstrom": {"H238": 0.975, "Si101": 1.684, "Hf166": 2.526}, "bond_angles_degrees": [102.1, 117.2, 140.4], "iao_charge": -0.79, "iao_charge_in_the_clean_stack": -0.89}], "distances_across_the_defect_angstrom": {"Hf166–Hf138": 3.37, "Hf224–Hf166": 3.49, "Hf224–Hf138": 4.39}, "new_bonds_angstrom": {"O107–Hf166": 2.53, "O107–H238": 0.98, "Hf138–H239": 2.26, "Hf166–H239": 2.12, "Hf224–H239": 2.26}, "broken_bonds_angstrom": {"Si102–O107": 3.31}, "largest_move_of_a_host_atom_angstrom": {"within 5 Å": 1.2, "beyond": 0.13}, "hirshfeld_spins": {"Si102": 0.53}, "hyperfine_couplings_MHz": [{"atom": "Si102", "isotope": "Si-29", "isotropic": -194.9, "principal_values": [-338.6, -123.7, -122.5]}, {"atom": "Si88", "isotope": "Si-29", "isotropic": -37.9, "principal_values": [-48.8, -33.3, -31.7]}, {"atom": "O107", "isotope": "O-17", "isotropic": -25.0, "principal_values": [-39.8, -17.6, -17.5]}, {"atom": "H238", "isotope": "H-1", "isotropic": -13.0, "principal_values": [-30.5, -29.4, 20.9]}], "localised_orbitals": [{"eV": 0.97, "spin": "down", "filling": 0.0, "share_on_the_near_atoms": 0.57, "largest_shares": {"Si102": 0.33, "H238": 0.13, "H113": 0.06, "Si93": 0.06}}], "included_correction_for_periodic_images_eV": 0.03}, {"charge": "0", "net_spin_moment_mu_B": 0, "atoms": [{"atom": "H238", "bonds_angstrom": {"Hf166": 2.066, "Hf224": 2.154, "Hf138": 2.256}, "bond_angles_degrees": [105.2, 110.2, 144.4], "iao_charge": -0.31}, {"atom": "H239", "bonds_angstrom": {"Hf224": 1.946, "Hf141": 2.154}, "bond_angles_degrees": [106.2], "iao_charge": -0.31}, {"atom": "Hf224", "bonds_angstrom": {"H239": 1.946, "O164": 2.062, "O150": 2.07, "O132": 2.093, "O192": 2.095, "H238": 2.154, "O112": 2.225}, "iao_charge": 1.37}, {"atom": "Hf166", "bonds_angstrom": {"O219": 2.032, "O139": 2.04, "H238": 2.066, "O229": 2.158, "O132": 2.168, "O177": 2.179, "O178": 2.513}, "iao_charge": 1.52, "iao_charge_in_the_clean_stack": 1.59}, {"atom": "Hf138", "bonds_angstrom": {"O144": 2.01, "O177": 2.057, "O200": 2.064, "O214": 2.193, "O189": 2.254, "H238": 2.256, "O109": 2.401}, "iao_charge": 1.51, "iao_charge_in_the_clean_stack": 1.54}], "distances_across_the_defect_angstrom": {"Hf166–Hf138": 3.44, "Hf224–Hf166": 3.46, "Hf224–Hf138": 4.2}, "new_bonds_angstrom": {"Hf138–H238": 2.26, "Hf141–H239": 2.15, "Hf166–H238": 2.07, "Hf224–H238": 2.15}, "largest_move_of_a_host_atom_angstrom": {"within 5 Å": 0.37, "beyond": 0.15}, "included_correction_for_periodic_images_eV": 0.0}], "hydrogen's_vibrations_in_r²SCAN": {"charge": "+2", "stretches_with_only_that_bond's_atoms_moving_per_cm": [{"bond": "O177–H238", "length_angstrom": 0.968, "with_H": {"harmonic": 3688, "anharmonic_fundamental": 3488}, "with_D": {"harmonic": 2685, "anharmonic_fundamental": 2579}}], "harmonic_modes_of_its_H_with_all_other_atoms_held_per_cm": [561, 762, 803, 1025, 1082, 3581], "their_zero_point_energy_eV": {"H": 0.484, "D": 0.343}}, "higher_forms_with_the_passivant": {"charge +4": {"r²SCAN": [{"eV_higher": 0.82, "net_spin_moment_mu_B": 0, "new_bonds_angstrom": {"O112–H238": 0.98, "O150–H239": 0.98, "Hf166–O173": 2.27, "Hf179–O181": 2.59, "O193–Hf224": 2.29, "O210–Hf224": 2.19}, "broken_bonds_angstrom": {"O112–Hf224": 3.29, "O128–Hf215": 3.08, "O132–Hf135": 2.85, "Hf142–O173": 3.1, "Hf148–O162": 3.24, "Hf163–O177": 3.83}}, {"eV_higher": 1.01, "net_spin_moment_mu_B": 0, "new_bonds_angstrom": {"H111–Hf224": 2.31, "O150–H238": 1.01, "O164–H239": 0.97, "Hf166–O173": 2.33, "Hf179–O181": 2.58}, "broken_bonds_angstrom": {"O128–Hf215": 2.97, "Hf130–O210": 3.42, "Hf142–O173": 2.95, "Hf148–O162": 2.94, "Hf163–O177": 3.95, "O164–Hf168": 3.25}}, {"eV_higher": 1.18, "net_spin_moment_mu_B": 0, "new_bonds_angstrom": {"O109–H239": 0.97, "H111–Hf224": 2.47, "Hf166–O173": 2.23, "O177–H238": 0.99, "Hf179–O181": 2.54, "O210–Hf224": 2.15}, "broken_bonds_angstrom": {"O109–Hf138": 3.12, "O114–Hf154": 3.17, "O128–Hf215": 3.0, "Hf130–O210": 3.15, "Hf142–O173": 3.14, "Hf148–O162": 2.88, "Hf163–O177": 3.95}}, {"net_spin_moment_mu_B": 0, "new_bonds_angstrom": {"O109–H238": 0.98, "O112–H239": 0.97, "Hf166–O173": 2.27, "Hf179–O181": 2.6, "O193–Hf224": 2.24, "O210–Hf224": 2.23}, "broken_bonds_angstrom": {"O112–Hf224": 3.44, "O114–Hf154": 2.93, "O128–Hf215": 3.03, "O132–Hf135": 2.96, "Hf142–O173": 3.13, "Hf148–O162": 3.23, "Hf163–O177": 3.96}}]}, "charge +2": {"r²SCAN": [{"eV_higher": 0.56, "net_spin_moment_mu_B": 0, "new_bonds_angstrom": {"H111–Hf224": 2.41, "Hf138–H239": 2.09, "O149–Hf182": 2.75, "Hf166–O173": 2.23, "Hf166–H239": 2.1, "O177–H238": 0.96, "O210–Hf224": 2.21}, "broken_bonds_angstrom": {"O128–Hf215": 3.0, "Hf130–O210": 3.11, "Hf142–O173": 2.9, "Hf148–O162": 2.93, "Hf166–O177": 3.31}}, {"net_spin_moment_mu_B": 0, "new_bonds_angstrom": {"O112–H239": 0.98, "Hf138–H238": 2.18, "Hf166–H238": 2.12, "Hf224–H238": 2.23}, "broken_bonds_angstrom": {"O112–Hf154": 3.35, "O132–Hf135": 3.21}}, {"eV_higher": 1.84, "net_spin_moment_mu_B": 0, "new_bonds_angstrom": {"O164–H239": 0.97, "Hf179–O181": 2.59, "O193–H238": 0.97}, "broken_bonds_angstrom": {"O164–Hf168": 3.68}}, {"eV_higher": 2.68, "net_spin_moment_mu_B": 0, "new_bonds_angstrom": {"O112–H238": 0.98, "Hf179–O181": 2.58, "O193–H239": 0.97}, "broken_bonds_angstrom": {"O112–Hf154": 2.84}}]}, "charge 0": {"r²SCAN": [{"eV_higher": 0.71, "net_spin_moment_mu_B": 0, "new_bonds_angstrom": {"O107–Hf166": 2.37, "O107–H238": 1.05, "Hf138–H239": 2.24, "Hf166–H239": 2.11, "Hf224–H239": 2.28}, "broken_bonds_angstrom": {"Si102–O107": 3.07}}]}}, "charges_tried_and_not_held_with_the_passivant": {"r²SCAN": {"+3": "an electron lay in the stack's own empty states, wholly or in part"}}, "run_times": ["r²SCAN relaxation in our DFT code, 34 runs (236 to 238 atoms): 120 to 1,884 s each on 16 vCPUs (AMD EPYC, AMD EPYC 9755, Intel Xeon, Intel Xeon 6975P-C).", "search of the defect's forms with the learned potential PET-MAD, 6 runs (236 to 238 atoms): 202 to 746 s each on 16 vCPUs (AMD EPYC, Intel Xeon).", "r²SCAN single point with a search for lower states in our DFT code, 7 runs (236 to 238 atoms): 243 to 922 s each on 16 vCPUs (AMD EPYC, Intel Xeon).", "r²SCAN rough single points on the proposed forms in our DFT code, 13 runs (236 to 238 atoms): 92 to 210 s each on 16 vCPUs (AMD EPYC, Intel Xeon, Intel Xeon 6975P-C, Intel Xeon Platinum 8259CL, Intel Xeon Platinum 8488C).", "relaxations with a learned potential, and not DFT, 16 runs (236 to 238 atoms): 6 to 24 s each on one shared H100.", "HSE06 relaxation in our DFT code, 7 runs (236 to 238 atoms): 601 to 2,845 s each on 16 vCPUs (AMD EPYC, Intel Xeon).", "HSE06 single point with a search for lower states in our DFT code, 6 runs (236 to 238 atoms): 1,194 to 2,957 s each on 32 vCPUs (AMD EPYC, AMD EPYC 9755, Intel Xeon).", "HSE06 relaxation in our DFT code, 2 runs (236 atoms): 1,381 to 1,577 s each on 32 vCPUs (AMD EPYC 9755).", "r²SCAN relaxation in our DFT code, 33 runs (237 to 238 atoms): 14 to 30 s each on one H100.", "r²SCAN single point with a search for lower states in our DFT code, 4 runs (238 atoms): 16 to 21 s each on one H100.", "HSE06 relaxation in our DFT code, 4 runs (238 atoms): 23 to 44 s each on one H100.", "HSE06 single point with a search for lower states in our DFT code, 4 runs (238 atoms): 55 to 63 s each on one H100.", "HISS single point with a search for lower states in our DFT code, 4 runs (236 to 237 atoms): 1,365 to 6,487 s each on 32 vCPUs (AMD EPYC, AMD EPYC 9755, Intel Xeon).", "TASK single point with a search for lower states in our DFT code, 4 runs (236 to 237 atoms): 240 to 1,126 s each on 16 vCPUs (AMD EPYC, Intel Xeon).", "HISS single point with a search for lower states in our DFT code, 4 runs (238 atoms): 69 to 79 s each on one H100.", "TASK single point with a search for lower states in our DFT code, 4 runs (238 atoms): 17 to 21 s each on one H100.", "r²SCAN displacements of hydrogen in our DFT code (238 atoms): 1,192 s on 16 vCPUs (Intel Xeon 6975P-C)."]}